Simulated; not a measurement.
{"formula": "SrRhO3", "space_group": "Cmcm", "property": "band gap", "method": {"name": "HSE06, without phonons or spin–orbit coupling", "program": "dft", "known_error": "In our tests HSE06 and r²SCAN disagreed on which magnets are half-metals, as on Co₂MnSi and Co₂FeSi, and we have no test of one spin's gap against measurement."}, "notes": ["HSE06 exaggerates a metal's splitting of the spins, and can make a half-metal of one that really has no such gap, or no moments.", "The calculation keeps the crystal's symmetry, so it could miss a gap that needs orbitals or charges to order, or atoms to pair.", "Spin–orbit coupling, which is left out, can open a gap in a partly filled 4d or 5d shell.", "An atomic sphere holds only a third to three quarters of a 4d or 5d ion's spin.", "The remaining notes are on the crystal's structure and ground state.", "Without a U, r²SCAN can turn an insulating oxide or halide with moments into a metal.", "r²SCAN can give a metal moments that are too large, or that the real one lacks, and can choose the wrong order."], "caution": "The crystal's structure or ground state is in some doubt; see the notes after the results.", "structure": {"cell": {"a": 3.176, "b": 10.181, "c": 7.479}, "sites": [["Sr", "4c", 0, 0.2495, 0.25], ["Rh", "4a", 0, 0, 0], ["O", "4c", 0, 0.9368, 0.25], ["O", "8f", 0, 0.3788, 0.5457]], "relaxed_in": "r²SCAN", "starting_structure": "a calculated one from the Alexandria database"}, "values": {"band_gap_eV": 0.0, "gap_of_one_spin_eV": 3.09, "sizes_of_the_largest_moments_within_atomic_spheres_μB": {"Rh": 0.53, "O": 0.2}}, "ground_state": {"method": "r²SCAN", "program": "dft", "energy_above_hull_meV_per_atom": 0, "band_gap_eV": 0.0, "magnetic_order": "ferromagnetic", "kind_of_order_is_decided_in_this_method": false}, "notes_on_the_results": {"notes": ["The valence and conduction bands overlap, by at least 0.26 eV.", "It is a half-metal in HSE06: the majority spin has a gap of 3.09 eV, with the Fermi level about 0.5 eV above the gap's lower edge.", "In r²SCAN it is a half-metal too.", "The remaining notes are on the crystal's structure and ground state.", "The magnetic order is undecided, since the lowest states are too close to rank with confidence.", "The ground state leaves out spin–orbit coupling, which is strong on Rh, and can change or remove the moments, and with them the order and any gap."]}, "run_times": {"this_property": ["HSE06 single point with band energies, 2 runs (10 atoms, 144 k-points, bands at 13 k-points, spin-polarised): 45 to 60 s each on 16 vCPUs (AMD EPYC).", "PBEsol+U single point, 5 runs (10 atoms, 24 k-points, spin-polarised): 6 to 8 s each on 4 vCPUs (AMD EPYC), summing to 36 s.", "PBEsol+U search for the lowest filling of the orbitals (10 atoms, 24 k-points, spin-polarised, light settings): 20 s on 4 vCPUs (AMD EPYC).", "Together these used 32 vCPU-minutes."]}}